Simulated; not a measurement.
{"material": "amorphous SiO₂/largely crystalline HfO₂ with an oxide layer of 75% Ta and 25% Cs", "family": "dipole layers between amorphous silica and largely crystalline hafnia", "design": {"dopant": "Ta", "codopant": "Cs", "share": 25}, "added_cations_1e14_per_cm2": {"Cs": 1.81, "Ta": 5.44}, "method": "Learned potentials made this structure. NEP89 quenched the two films, and PET-MAD relaxed them, and then, with every mass set to 25 u, melted the middle of the stack at 5000 K, held it at 3200 K for 4.5 ps, cooled it to 1400 K in 9 ps and then to 100 K, and relaxed it. r²SCAN at 500 eV (PAW, Γ point, dipole correction) then relaxed it for up to 12 steps, towards 0.12 eV/Å. Atoms tagged 0 stayed where the potentials put them, and those tagged 2 moved as one body. The undoped stacks' and crystalline oxides' values were calculated beforehand in the DFT code, with the same PAW files. A threshold shift is the vacuum step of a blank, which is the same stack with a layer of HfO₂, less this stack's.", "check_against_measurements": "This method missed its check: for six elements, differences between mean shifts were 0.32 V off, where 0.25 was allowed and predicting no change gives 0.44. That supports a large change's direction, and not its size. The other quantities are unchecked. No measured shift was compared for Cs.", "limits": "There is no silicon channel, gate metal or fixed charge, and the layer was put at the interface by hand. The potentials have no explicit long-range electrostatics. PET-MAD's energies favour large dipoles more than r²SCAN's do, so it probably exaggerates differences between layers. The slab's free faces can set its gap. The melt's height is fixed by an assumed volume for each oxide, which the added thickness mostly repeats.", "note": "This is one small glass. Its step scatters from glass to glass by 0.6 to 1.2 V, depending on the layer, so only the mean of many is a prediction. A state's shares are as the DFT code divides it among the atoms, and another division would give other shares.", "zero_of_the_shifts": "The blank only adds HfO₂ to HfO₂, which should shift nothing, yet its vacuum step lies 0.26 ± 0.05 V from that of the stack with no layer, for an unknown cause. So the zero of these shifts is unsure by about that much, and those from the blank were mostly more negative than the measured ones.", "threshold_shift_of_all_cells_V": {"mean": -0.837, "standard_error": 0.093, "cells": 128, "mean_from_the_stack_with_no_layer": -0.572}, "r2SCAN": {"vacuum_step_hafnia_less_silica_eV": -1.169, "slab_gap_eV": 3.938, "highest_filled_state_shares": {"O": 0.96, "Si": 0.0, "Hf": 0.04, "Ta": 0.0, "Cs": 0.0}, "lowest_empty_state_shares": {"O": 0.39, "Si": 0.0, "Hf": 0.48, "Ta": 0.13, "Cs": 0.0}, "threshold_shift_V": -0.521, "largest_force_left_eV_per_angstrom": 1.92, "dopants": {"Cs": {"effective_coordination_number": 8.42, "oxygen_bond_angstrom": 3.108, "share_of_its_oxygens_on_Si": 0.61, "share_of_its_oxygens_on_Hf": 0.28}, "Ta": {"effective_coordination_number": 4.65, "oxygen_bond_angstrom": 1.917, "share_of_its_oxygens_on_Si": 0.17, "share_of_its_oxygens_on_Hf": 0.71}}, "Si_O_Si_bridges": 46, "oxygens_on_one_Si": 5, "O_O_bonds": 0}, "structure_from_the_learned_potentials": {"cell_angstrom": [10.5, 10.5, 30.0], "elements": "O O O O O O O O O Si O O Si Si O Si Si Si O O O O O O O Si O O O O O Si O O O O O O O O O O Si Si Si O Si O O O Si O O O Si Si O O Si Si Si O Si O Si Si O O Si O Si Si O Hf O O O O O O O Hf Hf O O O Hf Hf O Hf O O O Hf Hf O Hf O O O Hf O O O O O O Hf O O O O Hf O O Hf O Hf Hf O O O O Hf O Hf O O O O O Hf O Hf Hf O Hf Hf O Hf O Hf O O O Ta O O O Ta O O Ta O Cs O O O Ta O O O Ta O Ta O O Cs", "tags": "100100010010101110101101110110001101111000110010000000101110111110110000222121121221112121122211111112121211212221111122122112111222221221222122111111111111111111111111", "positions_angstrom": [[2.274, 2.659, 10.299], [7.977, 2.748, 7.046], [0.426, 9.484, 7.628], [2.02, 0.077, 14.033], [2.584, 2.646, 5.918], [4.185, 0.449, 6.38], [9.515, 9.741, 5.442], [1.53, 5.769, 9.972], [2.039, 4.202, 7.945], [7.746, 1.691, 8.242], [0.032, 9.944, 12.488], [6.371, 1.012, 7.785], [2.57, 1.162, 9.723], [0.568, 9.525, 6.002], [6.553, 5.488, 17.681], [5.297, 5.116, 9.886], [1.565, 5.93, 11.563], [9.56, 9.828, 8.416], [6.319, 10.078, 10.463], [1.297, 8.131, 5.505], [8.534, 6.059, 10.382], [4.125, 0.716, 9.748], [8.597, 4.931, 5.805], [8.6, 8.22, 11.959], [7.48, 1.999, 9.824], [2.19, 2.971, 11.909], [0.085, 3.268, 6.417], [8.444, 5.841, 13.072], [5.877, 3.963, 13.296], [8.351, 9.051, 7.661], [9.152, 0.88, 8.246], [5.559, 10.349, 7.038], [3.62, 2.65, 12.588], [0.163, 6.609, 11.968], [2.138, 6.81, 7.68], [1.969, 0.206, 10.976], [9.698, 9.463, 9.971], [5.995, 1.711, 11.987], [1.658, 4.461, 12.224], [9.245, 4.48, 8.388], [2.243, 1.184, 8.071], [7.773, 6.522, 7.756], [9.044, 6.667, 11.808], [4.297, 7.463, 11.536], [9.147, 3.828, 6.88], [1.614, 5.299, 5.622], [5.16, 3.148, 12.192], [8.038, 7.598, 5.419], [1.598, 0.23, 5.669], [6.657, 4.666, 9.015], [1.607, 3.85, 6.426], [4.051, 5.562, 8.938], [10.165, 6.702, 6.785], [6.602, 9.758, 5.898], [6.98, 0.961, 10.982], [1.216, 6.734, 6.345], [1.075, 1.98, 12.557], [7.475, 4.54, 15.193], [4.893, 9.797, 9.761], [2.69, 1.112, 6.502], [7.737, 5.994, 14.53], [2.886, 6.777, 11.946], [9.284, 9.624, 11.53], [4.048, 8.616, 10.442], [1.376, 0.357, 12.567], [8.066, 5.465, 8.936], [4.925, 3.798, 10.71], [8.295, 0.397, 11.764], [8.619, 6.443, 6.383], [5.19, 9.317, 8.27], [2.451, 5.576, 8.693], [8.099, 9.102, 6.049], [5.583, 3.869, 22.764], [4.113, 7.37, 24.151], [2.817, 2.123, 24.526], [4.077, 5.758, 20.145], [5.26, 9.119, 24.577], [6.898, 5.712, 20.976], [5.226, 3.414, 16.976], [8.112, 3.871, 22.574], [5.523, 3.786, 19.69], [6.699, 5.619, 23.054], [1.448, 2.122, 23.051], [1.677, 2.378, 20.91], [9.434, 8.835, 20.508], [1.648, 9.045, 20.858], [1.45, 9.121, 23.049], [0.444, 8.787, 19.062], [0.011, 2.119, 24.578], [2.362, 0.505, 20.158], [9.224, 5.244, 20.33], [2.818, 9.124, 24.524], [2.816, 5.626, 24.525], [4.113, 0.369, 24.154], [7.566, 3.819, 20.376], [4.145, 9.305, 20.388], [3.65, 3.627, 20.633], [5.665, 10.374, 18.386], [1.585, 5.38, 20.99], [2.879, 3.644, 18.838], [2.629, 7.538, 16.819], [2.863, 7.371, 22.566], [2.056, 7.517, 18.856], [5.258, 5.619, 24.576], [3.575, 9.159, 15.884], [8.067, 5.622, 24.53], [4.106, 1.629, 20.553], [5.606, 0.269, 20.347], [0.333, 3.872, 22.764], [6.894, 1.856, 20.932], [0.334, 7.372, 22.764], [0.011, 9.121, 24.577], [9.364, 7.371, 24.156], [9.672, 7.286, 18.405], [9.372, 2.505, 20.588], [4.638, 5.096, 18.252], [8.349, 0.539, 18.701], [1.896, 0.228, 16.236], [4.112, 3.869, 24.154], [8.113, 0.371, 22.572], [2.295, 2.284, 16.241], [8.069, 2.123, 24.531], [8.114, 7.37, 22.572], [0.344, 4.02, 20.114], [0.584, 5.152, 18.384], [6.7, 2.121, 23.056], [6.93, 9.424, 20.986], [4.744, 8.31, 12.872], [8.183, 3.476, 18.416], [2.862, 0.372, 22.568], [5.585, 0.371, 22.764], [9.365, 0.37, 24.155], [0.334, 0.371, 22.76], [1.448, 5.623, 23.05], [3.197, 7.532, 20.49], [5.259, 2.12, 24.581], [6.701, 9.121, 23.054], [8.962, 0.458, 20.614], [5.587, 7.37, 22.763], [9.363, 3.87, 24.158], [8.068, 9.124, 24.529], [8.331, 7.114, 20.337], [2.86, 3.871, 22.57], [0.01, 5.621, 24.579], [0.291, 0.296, 19.622], [5.899, 8.627, 17.833], [3.783, 6.729, 15.182], [2.935, 5.312, 17.03], [8.746, 6.586, 15.673], [1.697, 3.787, 17.179], [0.389, 2.733, 18.34], [10.434, 0.826, 16.487], [9.322, 1.749, 17.647], [1.125, 9.048, 17.086], [8.965, 2.766, 13.522], [4.489, 7.355, 17.974], [0.974, 6.82, 15.943], [6.414, 6.873, 14.398], [10.143, 6.081, 16.893], [2.595, 0.362, 18.238], [6.241, 8.826, 16.019], [7.178, 7.852, 18.845], [6.995, 3.833, 16.862], [5.399, 6.399, 10.945], [4.932, 8.005, 14.722], [0.118, 4.297, 16.127], [8.014, 2.162, 16.33], [5.088, 1.31, 14.982]]}, "structure_after_r2SCAN": {"cell_angstrom": [10.5, 10.5, 30.0], "elements": "O O O O O O O O O Si O O Si Si O Si Si Si O O O O O O O Si O O O O O Si O O O O O O O O O O Si Si Si O Si O O O Si O O O Si Si O O Si Si Si O Si O Si Si O O Si O Si Si O Hf O O O O O O O Hf Hf O O O Hf Hf O Hf O O O Hf Hf O Hf O O O Hf O O O O O O Hf O O O O Hf O O Hf O Hf Hf O O O O Hf O Hf O O O O O Hf O Hf Hf O Hf Hf O Hf O Hf O O O Ta O O O Ta O O Ta O Cs O O O Ta O O O Ta O Ta O O Cs", "tags": "100100010010101110101101110110001101111000110010000000101110111110110000222121121221112121122211111112121211212221111122122112111222221221222122111111111111111111111111", "positions_angstrom": [[2.432, 2.603, 10.396], [7.977, 2.748, 7.046], [0.426, 9.484, 7.628], [2.289, -0.454, 13.753], [2.584, 2.646, 5.918], [4.185, 0.449, 6.38], [9.515, 9.741, 5.442], [1.516, 5.688, 9.973], [2.039, 4.202, 7.945], [7.746, 1.691, 8.242], [0.07, 9.975, 12.428], [6.371, 1.012, 7.785], [2.611, 1.144, 9.697], [0.568, 9.525, 6.002], [6.511, 4.642, 17.39], [5.302, 5.09, 9.845], [1.58, 5.835, 11.57], [9.56, 9.828, 8.416], [6.308, 10.089, 10.499], [1.297, 8.131, 5.505], [8.581, 6.104, 10.321], [4.169, 0.718, 9.74], [8.597, 4.931, 5.805], [8.672, 8.157, 12.002], [7.504, 1.992, 9.827], [2.44, 2.932, 12.006], [0.085, 3.268, 6.417], [8.307, 5.65, 12.887], [6.296, 4.325, 12.782], [8.351, 9.051, 7.661], [9.152, 0.88, 8.246], [5.559, 10.349, 7.038], [3.901, 2.879, 12.722], [0.16, 6.454, 12.011], [2.138, 6.81, 7.68], [1.951, 0.099, 10.809], [9.681, 9.419, 9.958], [6.127, 1.792, 12.019], [1.742, 4.37, 12.245], [9.245, 4.48, 8.388], [2.243, 1.184, 8.071], [7.773, 6.522, 7.756], [9.042, 6.581, 11.81], [4.324, 7.409, 11.47], [9.147, 3.828, 6.88], [1.614, 5.299, 5.622], [5.38, 3.277, 12.087], [8.038, 7.598, 5.419], [1.598, 0.23, 5.669], [6.657, 4.666, 9.015], [1.607, 3.85, 6.426], [4.051, 5.562, 8.938], [10.165, 6.702, 6.785], [6.602, 9.758, 5.898], [7.026, 0.951, 10.989], [1.216, 6.734, 6.345], [1.51, 1.794, 12.69], [7.357, 3.728, 14.867], [4.909, 9.79, 9.761], [2.69, 1.112, 6.502], [7.307, 5.209, 14.167], [2.9, 6.735, 11.846], [9.309, 9.564, 11.53], [4.053, 8.62, 10.444], [1.545, 0.152, 12.449], [8.066, 5.465, 8.936], [4.917, 3.732, 10.592], [8.306, 0.325, 11.758], [8.619, 6.443, 6.383], [5.19, 9.317, 8.27], [2.451, 5.576, 8.693], [8.099, 9.102, 6.049], [5.464, 3.187, 22.308], [3.995, 6.688, 23.695], [2.699, 1.441, 24.07], [3.96, 5.064, 19.663], [5.141, 8.438, 24.121], [6.727, 5.046, 20.525], [5.052, 2.717, 16.486], [7.994, 3.189, 22.118], [5.367, 3.066, 19.246], [6.581, 4.938, 22.599], [1.33, 1.441, 22.595], [1.53, 1.727, 20.443], [9.295, 8.148, 20.148], [1.608, 8.408, 20.412], [1.332, 8.44, 22.593], [0.282, 8.053, 18.705], [-0.108, 1.438, 24.122], [2.181, -0.093, 19.728], [9.03, 4.573, 19.851], [2.7, 8.442, 24.068], [2.698, 4.944, 24.069], [3.994, -0.312, 23.698], [7.407, 3.16, 19.918], [4.191, 8.438, 19.564], [3.493, 2.975, 20.152], [5.595, 9.987, 17.947], [1.467, 4.673, 20.53], [2.741, 3.042, 18.352], [2.363, 6.858, 16.43], [2.745, 6.69, 22.111], [1.849, 6.729, 18.485], [5.139, 4.937, 24.121], [3.547, 8.591, 15.915], [7.949, 4.94, 24.074], [3.952, 0.947, 20.17], [5.49, -0.333, 19.89], [0.214, 3.19, 22.309], [6.787, 1.181, 20.482], [0.216, 6.69, 22.308], [-0.107, 8.439, 24.121], [9.245, 6.689, 23.701], [9.402, 6.639, 18.045], [9.265, 1.802, 20.16], [4.508, 4.399, 17.742], [8.258, -0.239, 18.283], [1.876, -0.345, 15.976], [3.993, 3.187, 23.699], [7.995, -0.311, 22.116], [2.146, 1.706, 15.775], [7.951, 1.441, 24.076], [7.996, 6.688, 22.116], [0.158, 3.366, 19.641], [0.364, 4.503, 17.927], [6.582, 1.44, 22.601], [6.797, 8.779, 20.544], [4.887, 8.15, 12.82], [8.075, 2.652, 18.032], [2.744, -0.31, 22.112], [5.466, -0.31, 22.309], [9.247, -0.312, 23.699], [0.216, -0.311, 22.305], [1.33, 4.941, 22.595], [3.083, 6.797, 20.023], [5.141, 1.438, 24.125], [6.582, 8.439, 22.598], [8.834, -0.234, 20.189], [5.468, 6.688, 22.308], [9.244, 3.189, 23.702], [7.95, 8.442, 24.074], [8.091, 6.494, 19.828], [2.742, 3.19, 22.114], [-0.108, 4.94, 24.123], [0.172, -0.403, 19.158], [5.487, 8.123, 17.567], [3.16, 6.426, 14.54], [2.763, 4.665, 16.474], [8.318, 5.804, 15.386], [1.516, 3.189, 16.699], [0.266, 2.07, 17.884], [10.382, 0.12, 16.065], [9.244, 0.979, 17.248], [1.047, 8.455, 16.834], [9.377, 2.71, 13.106], [4.302, 6.518, 17.344], [0.571, 6.33, 15.605], [5.931, 6.035, 14.413], [9.806, 5.429, 16.48], [2.544, -0.068, 17.844], [6.087, 8.215, 15.804], [6.799, 7.234, 18.447], [6.859, 2.998, 16.506], [5.426, 6.37, 10.874], [4.736, 7.432, 14.582], [-0.035, 3.72, 15.641], [7.954, 1.41, 15.924], [5.13, 0.482, 14.607]]}, "run_times": ["melt and quench of 2 cells with the learned potential PET-MAD, 64 runs (168 atoms): 2,110 to 6,771 s each on 4 vCPUs (AMD EPYC, Intel Xeon).", "r²SCAN relaxation, 128 runs (168 atoms): 144 to 1,174 s each on 16 vCPUs (AMD EPYC, Intel Xeon).", "HSE06 single point, 4 runs (168 atoms): 467 to 1,101 s each on 16 vCPUs (AMD EPYC)."]}